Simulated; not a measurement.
{"formula": "V2IrGe", "space_group": "P2_1/m", "property": "Mössbauer parameters", "of": {"nucleus": "193Ir"}, "method": {"name": "r²SCAN", "program": "dft", "known_error": "These runs use the DFT code's usual PAW data, as the ground state did."}, "notes": ["The hyperfine field rests on the calculated magnetic order, leaves out its orbital and dipolar parts, which can be as large, and isn't given as a value. It has hardly been tested at this nucleus, and may be several times off.", "Spin–orbit coupling is left out, which can move the gradients at and beside Ir. In our tests it moved some heavy elements' by next to nothing, and Bi's in Bi₂Se₃ by over half.", "The gradients are those of the magnetic state, whose order, uneven filling of the orbitals or slight distortion can give a site a gradient or an asymmetry that the structure's symmetry forbids.", "The remaining notes are on the crystal's structure and ground state.", "r²SCAN can give a metal moments that are too large, or that the real one lacks, and can choose the wrong order."], "caution": "The crystal's structure or ground state is in some doubt; see the notes after the results.", "values": {"sites": {"Ir": {"isomer_shift_mm_per_s": 0.8, "quadrupole_splitting_mm_per_s": -1.83, "Vzz_1e21_V_per_m2": -11.9, "asymmetry": 0.04, "Vzz_axis": "at 29° to its shortest bond (to V)", "contact_hyperfine_field_T": null}}}, "structure": {"cell": {"a": 5.249, "b": 4.325, "c": 5.33, "beta": 114.23}, "sites": [["V", "2e", 0.1265, 0.25, 0.3417], ["V", "2e", 0.6274, 0.25, 0.3566], ["Ir", "2e", 0.1724, 0.25, 0.8403], ["Ge", "2e", 0.6708, 0.25, 0.8528]], "relaxed_in": "r²SCAN", "starting_structure": "a calculated one from the Alexandria database"}, "ground_state": {"method": "r²SCAN", "program": "dft", "energy_above_hull_meV_per_atom": 117, "magnetic_order": "antiferromagnetic", "kind_of_order_is_decided_in_this_method": false}, "notes_on_the_results": {"notes": ["The parameters are for atoms at rest. Velocities are for the γ ray of 73 keV. The splitting has the sign of eQVzz, for the ground level's tabulated quadrupole moment Q of +751 mb (Stone, IAEA, INDC(NDS)-0833, 2021).", "At Ir the calculation gives a contact hyperfine field of size 7.5 T.", "By Löwdin's projections in the DFT code, Ir's d orbitals hold 8.04 electrons, and dxy + dx²−y² − (dxz + dyz)/2 − dz² is 0.00, with z along the axis of Vzz. These counts move charge from anions to cations, so they compare only between sites with like neighbours, and to about 0.03 electron. A positive imbalance makes Vzz more positive, but uneven p orbitals, which aren't counted, often outweigh it.", "The isomer shift is against Ir metal, from the density at the nucleus by a straight line that is fitted to the measured shifts of 7 sites. So few sites make the known error itself unsure, and five of them are complex ions, which we calculated in salts of our own choice.", "The remaining notes are on the crystal's structure and ground state.", "The magnetic order is undecided, since the lowest states are too close to rank with confidence."]}, "run_times": {"this_property": ["r²SCAN single point with electric field gradients (16 atoms, 864 k-points, spin-polarised): 3.4 min on 16 vCPUs (Intel Xeon).", "r²SCAN single point with electric field gradients on a coarser k-mesh as a check (16 atoms, 432 k-points, spin-polarised): 43 s on 16 vCPUs (Intel Xeon).", "r²SCAN single point (16 atoms, 384 k-points, spin-polarised): 88 s on 16 vCPUs (Intel Xeon).", "Together these used 89 vCPU-minutes."]}}